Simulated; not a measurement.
{"formula": "Li4BeO3", "space_group": "Cc", "property": "orbital make-up of the electronic states", "method": {"name": "r²SCAN, with Löwdin's projections of the states", "program": "our DFT code", "known_error": "In our tests on 61 crystals, our DFT code and VASP agreed within 0.05 eV on a centre and 1 point on a share nine times in ten, but another choice of orbitals often changes a share by 10 to 60% of itself, and typically moves a centre by 0.1 eV, or by 0.3 for an early metal's d and 0.7 for a metal's p."}, "notes": ["Our DFT code projects the states on free atoms' orbitals, made orthogonal by Löwdin's method, and our own script averages over energy, so counts and shares are approximate.", "A shell's centre is the mean energy of the middle 80% of its filled states, over all its element's atoms, and its marks are the means around their 10% and 90% points. Its count includes its share of the bonds, so a formally empty shell has one too.", "What a shell has below the lowest energy that is counted, as in the 2s bands of N, O and F, is left out, so its count can be short.", "Energies are from the valence-band top, and states are counted down to −12 eV. A shell may have gaps between its marks, so its centre is a mean and needn't be a level. Weight in a distant band can pull a mark far out, and the centre too.", "The shares of the highest filled and the lowest empty state are means over any states that are degenerate with them. Those within 0.3 eV can differ, since a flatter band nearby can outweigh that state.", "The remaining notes are on the crystal's structure and ground state.", "Another structure of this formula, one from our own calculations in space group P-1, lies 24 meV per atom below the crystal.", "The gap in r²SCAN is typically 20 to 30% too narrow, by our tests."], "caution": "Some of these results are doubtful; see the notes after them.", "values": {"filled_shells": {"O 2p": {"electrons_per_atom": 5.3, "centre_eV": -1.49, "lower_mark_eV": -3.1, "upper_mark_eV": -0.3}}, "shares_within_0.3_eV_of_the_valence_band_top_percent": {"O 2p": 97, "the rest": 3}, "shares_within_0.3_eV_of_the_conduction_band_bottom_percent": {"O 2p": 4, "the rest": 96}, "shares_of_the_highest_filled_state_percent": {"O 2p": 98, "the rest": 2}, "shares_of_the_lowest_empty_state_percent": {"O 2p": 1, "the rest": 99}}, "structure": {"cell": {"a": 9.499, "b": 4.715, "c": 6.647, "beta": 112.78}, "sites": [["Li", "4a", 0, 0.1498, 0], ["Li", "4a", 0.0825, 0.2703, 0.714], ["Li", "4a", 0.2143, 0.1982, 0.4601], ["Li", "4a", 0.4096, 0.1663, 0.8197], ["Be", "4a", 0.2489, 0.3357, 0.119], ["O", "4a", 0.0969, 0.4906, 0.9754], ["O", "4a", 0.2264, 0.0381, 0.2018], ["O", "4a", 0.4035, 0.4831, 0.1707]], "relaxed_in": "r²SCAN", "starting_structure": "a calculated one from the Alexandria database"}, "ground_state": {"method": "r²SCAN", "program": "our DFT code", "energy_above_hull_meV_per_atom": 29, "magnetic_order": "none"}, "notes_on_the_results": {"notes": ["The rest of the states lies in shells that aren't named, such as most elements' outer s, or in no orbital, as between the atoms. At the conduction-band bottom it is so large that the named shells are a poor description. Most metals' empty p shells aren't projected on, so their neighbours' counts and shares take in part of that weight."]}, "run_times": {"this_property": ["Our DFT code, r²SCAN single point with density of states (16 atoms, 144 k-points, 1,764-point k-mesh for the density of states): 35 s on 16 vCPUs (Intel Xeon)."]}}